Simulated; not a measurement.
{"formula": "BiCu3Se3", "space_group": "R-3", "property": "elastic stiffness", "method": {"name": "r²SCAN, from the stresses under strains of about 1% with the atoms relaxed, at 0 K", "program": "dft", "known_error": "In our tests of r²SCAN on semiconductors and insulators without moments, the bulk modulus was typically 6% from the measured one (167 crystals), and the shear modulus 4%, mostly too high (57)."}, "notes": ["The constants are the independent ones, in Voigt's notation, with x along a and y in the plane of a and b.", "The first three moduli are a polycrystal's, as Hill's means of Reuss's and Voigt's bounds, and they give the sound speeds and the Debye temperature. The hydrostatic bulk modulus is a single crystal's, in the limit of zero pressure. The minimum conductivity is Cahill's estimate of what vibrations alone would carry in the same solid fully disordered, at high temperature, and isn't the crystal's.", "An elastically stable crystal can still have unstable vibrations.", "The values leave out spin–orbit coupling.", "The remaining notes are on the crystal's structure and ground state.", "The ground state's two gaps alone don't show whether spin–orbit coupling has inverted the bands.", "r²SCAN puts Cu's and Ag's filled d levels too high, so such a compound's gap is typically 0.6 to 1.1 eV too narrow, and can close.", "With spin–orbit coupling a gap in r²SCAN is usually too narrow, unless the bands are inverted, so it needn't be nearer the real one than the gap without."], "caution": "Some of these results are doubtful; see the notes after them.", "structure": {"cell": {"a": 7.018, "c": 20.697}, "sites": [["Bi", "6c", 0, 0, 0.1538], ["Cu", "18f", 0.0098, 0.2996, 0.9612], ["Se", "18f", 0.0052, 0.3554, 0.0803]], "relaxed_in": "r²SCAN", "starting_structure": "a calculated one from the Alexandria database"}, "values": {"bulk_modulus_GPa": 42.0, "shear_modulus_GPa": 10.3, "young_modulus_GPa": 28.4, "poisson_ratio": 0.39, "elastically_stable": true, "elastic_constants_GPa": {"C11": 75.0, "C12": 30.6, "C13": 23.8, "C33": 71.7, "C44": 3.3, "C14": 3.0, "C15": -3.3}, "density_g_per_cm3": 7.18, "hydrostatic_bulk_modulus_GPa": 42.0, "bulk_modulus_bounds_GPa": [42.0, 42.0], "shear_modulus_bounds_GPa": [5.2, 15.3], "universal_anisotropy_index": 9.8, "bulk_over_shear_modulus": 4.09, "young_moduli_along_x_y_z_GPa": [47.6, 47.6, 61.0], "linear_compressibilities_along_x_y_z_per_TPa": [7.44, 7.44, 9.01], "longitudinal_sound_speed_km_per_s": 2.78, "transverse_sound_speed_km_per_s": 1.19, "mean_sound_speed_km_per_s": 1.35, "debye_temperature_K": 146, "minimum_lattice_thermal_conductivity_W_per_m_K": 0.38}, "ground_state": {"method": "r²SCAN", "program": "dft", "energy_above_hull_meV_per_atom": 67, "magnetic_order": "none"}, "notes_on_the_results": {"notes": ["The crystal is so anisotropic that its polycrystal's shear modulus, and what follows from that, is only a rough guide.", "The remaining notes are on the crystal's structure and ground state.", "Another structure of this formula, one built by analogy in space group P2_12_12_1, lies 17 meV per atom below the crystal."]}, "run_times": {"this_property": ["r²SCAN relaxation in a fixed cell for the elastic constants, 5 runs (14 atoms, 200 k-points, 6 steps): 28 s to 1.7 min each on 16 vCPUs (AMD EPYC), summing to 6.4 min.", "r²SCAN single point for the elastic constants (14 atoms, 200 k-points): 11 s on 16 vCPUs (AMD EPYC).", "Together these used 1.8 vCPU-hours."]}}